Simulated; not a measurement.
{"formula": "Ca12Ni6Ga", "space_group": "Im-3", "property": "Bader charges", "method": {"name": "r²SCAN, with Bader's analysis of the density", "program": "our DFT code", "known_error": "In our tests on over 100 crystals, our DFT code's and VASP's mean charges of an element differed by 0.01 e in the median, and by about 0.3 e at most, in perchlorates, where our DFT code's match a calculation with all the electrons."}, "notes": ["A Bader charge is not an oxidation state: in a salt it's usually smaller, and in an alloy it also counts how the atoms share the space.", "Our own script averages the atoms' charges, and gives any maximum of the density on a bond between two like atoms of a non-metal or metalloid to those atoms.", "Electrons between the atoms, as in an electride, count as an atom's unless the density has a maximum there.", "The remaining notes are on the crystal's structure and ground state.", "r²SCAN can give a metal moments that are too large, or that the real one lacks, and can choose the wrong order."], "values": {"mean_charges_e": {"Ca": 1.17, "Ni": -1.76, "Ga": -2.59}, "mean_basin_volumes_Å3": {"Ca": 18.2, "Ni": 34.5, "Ga": 61.5}, "electrons_outside_the_atoms_per_formula_unit": 0.87}, "structure": {"cell": {"a": 10.025}, "sites": [["Ca", "24g", 0, 0.184, 0.3043], ["Ni", "12e", 0.1115, 0, 0.5], ["Ga", "2a", 0, 0, 0]], "relaxed_in": "r²SCAN", "starting_structure": "a calculated one from the Alexandria database"}, "ground_state": {"method": "r²SCAN", "program": "our DFT code", "energy_above_hull_meV_per_atom": 92, "magnetic_order": "ferromagnetic"}, "notes_on_the_results": {"notes": ["The density has maxima away from the nuclei, whose 0.87 electrons per formula unit belong to no atom.", "The basins leave out 3% of the cell, where the density is under 0.001 electrons per bohr³ or belongs to no atom."]}, "run_times": {"this_property": ["Our DFT code, r²SCAN single point with Bader charges (19 atoms, 6×6×6 k-mesh, spin-polarised): 68 s on 16 vCPUs (Intel Xeon)."]}}